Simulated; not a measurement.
{"step": "Al(CH3CH(CH2)CH3)Cl* → Al(CH3CH(CH2)CH3)* + Cl*", "abbreviations": {"CH3CH(CH2)CH3": "isobutyl, C4H9"}, "face": "RhAl(110)", "about": "Part of a network of reactions for the thermal atomic layer deposition of RhAl on itself. The slab was cut from the crystal at rev-vdW-DF2's lattice (a = 2.990 Å), and is 6.4 Å thick, with its lowest 50% of atoms held and Al and Rh outermost. In rev-vdW-DF2 it had the lowest surface energy of 8 endings of 5 low-index faces that aren't polar, each in its smallest cell, at chemical potentials midway between those of the film's equilibria with its two neighbouring solids. In rev-vdW-DF2's tests of this slab with Cl, CO and an adatom, a finer k-mesh than the energies' moved an energy of adsorption by up to 0.04 eV (2.3%), a wider cell (where the site was the same) by 0.009 eV (0.5%), and more held layers by 0.06 eV (3.7%), where the percentages are of those energies' mean size.", "method": "Plane-wave PAW DFT in our DFT code. rev-vdW-DF2 made the structures and vibrations, from starts that learned potentials proposed, and r²SCAN+rVV10, optB88-vdW and RPBE are single points on those structures. optB88-vdW is close kin to rev-vdW-DF2, so their agreement shows little, and RPBE has no dispersion, so it binds large fragments too weakly. A star marks what is adsorbed. Each fragment is alone in its cell on a clean face, where a film that grows is crowded and rough. Energies are electronic, with no zero-point energy unless they say so. The slab is Al32Rh32, with its lowest 32 atoms held, in a cell of 1.01 nm² by 25 Å, with a dipole correction. Its k-mesh is 2×2 shifted for structures and 3×3 for energies, which are extrapolated from a Gaussian smearing of 0.2 eV. Each energy had a search for lower electronic states. rev-vdW-DF2's also tested for a magnet, and the other methods have spin only where it found one. Wavenumbers are with the slab held still, so by the reduced mass the stretch of a bond to one of its atoms is too low, by up to about half where that atom is much the lighter. Reactants and products are each at their lowest found, and apart, from runs that aren't among those timed here. Atoms count as bonded within 1.22 times the sum of their covalent radii plus 0.1 Å, and hollows of different stacking aren't told apart.", "search": "The learned potential PET-MAD began 18 scans and 40 guesses with the bonds half made, and refined the lowest, which it also tried at 24 other places. Another learned potential climbed from 32 copies of the lowest tops. DFT tried 4 of the lowest paths, and a lower one may exist. Moves between sites and conformers are taken to be faster than the step. One calculator jumped between all these structures, which is the likely cause of any warning on its trajectory's energy.", "known_errors": ["Against 15 barriers of small molecules on Ru, Rh, Ir and NiAl, derived from measurements (three are those of functionals that match molecular beams, one of them RPBE), the mean absolute error was 0.41 eV (46% of the mean size) in rev-vdW-DF2, 0.50 (55%) in r²SCAN+rVV10, 0.35 (39%) in optB88-vdW and 0.16 (18%) in RPBE. On average rev-vdW-DF2 put the 7 from the gas 0.56 eV (77%) too low, the 5 splittings on the surface 0.29 eV (31%) too low and the 3 recombinations 0.28 eV (22%) too high. In rev-vdW-DF2, 29 differences between them of over 0.2 eV (0.87 on average) were 58% off, and 86% had the right sign. So rev-vdW-DF2 missed our pass mark (0.2 eV and 25%, with differences under 50% off and 85% right in sign). RPBE met it. Trends between faces are barely tested. No measured case had a halogen, a precursor or a large ligand, or was on Mo or a silicide.", "In all 26 whole reactions that were checked against tabulated enthalpies (of metal halides, carbonyls and RuO₄), all four methods put the way from the gaseous precursor to the film too far uphill, by a mean 1.6 to 1.9 eV a molecule (47% to 57% of the mean size). Their spread doesn't show this error, and how it's shared among the steps is unknown.", "A random 162 steps were searched again on PET-MAD alone, about three times as hard and from another seed. In rev-vdW-DF2 its top was over 0.1 eV lower (about 14% of a typical barrier) in 24, and that much higher in 11. Only 10 of the lower ones were converged saddles that lead to the products, and those were at most 0.5 eV lower.", "As a test of the program alone, VASP made r²SCAN+rVV10 single points on the same structures for 1099 steps of smaller fragments without spin. Its barriers differed from our DFT code's by a mean 0.004 eV (0.6% of their mean size), and by at most 0.03."], "outcome": "The top is a saddle that was converged on DFT's forces, with a negative curvature along its mode. DFT relaxations from its two sides gave the structures before and after it. Those could stop at 0.05 eV/Å, so either may be a shelf and no true minimum.", "top_above_the_reactants_eV": {"rev-vdW-DF2": 0.12, "r²SCAN+rVV10": 0.06, "optB88-vdW": 0.14, "RPBE": 0.13, "range": "0.08 eV, 71% of their mean size (0.08 eV without RPBE)"}, "reaction_energy_eV": {"rev-vdW-DF2": -0.02, "r²SCAN+rVV10": -0.15, "optB88-vdW": 0.05, "RPBE": -0.01, "range": "0.20 eV, of values near zero (0.20 eV without RPBE)", "signs": "differ"}, "rates": {"about": "By transition-state theory, at kT/h over the highest in free energy of the top and the two sides, with no tunnelling, diffusion or count of equivalent paths. Where two fragments meet, a constant is per site, and is to be multiplied by both coverages. The adsorbate's atoms vibrate harmonically on a rigid slab, with imaginary modes and those under 50 cm⁻¹ raised to that, which understates the entropy of what is loosely bound.", "°C": [200, 300, 400], "forward": {"rev-vdW-DF2_zero_point_change_to_the_top_eV": 0.0, "rev-vdW-DF2_prefactor_over_the_top_at_300_°C_per_s": "3.2e+12", "log10_rate_constant_per_s": {"rev-vdW-DF2": [11.3, 11.5, 11.6], "r²SCAN+rVV10": [11.9, 12.0, 12.1], "optB88-vdW": [11.0, 11.3, 11.5], "RPBE": [11.1, 11.4, 11.5], "range": [0.9, 0.7, 0.6], "range_without_RPBE": [0.9, 0.7, 0.6]}}, "backward": {"rev-vdW-DF2_zero_point_change_to_the_top_eV": -0.01, "rev-vdW-DF2_prefactor_over_the_top_at_300_°C_per_s": "4.3e+12", "log10_rate_constant_per_s": {"rev-vdW-DF2": [11.3, 11.5, 11.7], "r²SCAN+rVV10": [10.6, 10.9, 11.2], "optB88-vdW": [11.8, 11.9, 12.0], "RPBE": [11.2, 11.4, 11.6], "range": [1.2, 1.0, 0.8], "range_without_RPBE": [1.2, 1.0, 0.8]}}}, "in_rev-vdW-DF2": {"apart": {"Al(CH3CH(CH2)CH3)Cl*": "Al to 2 Al and 2 Rh; Cl to 1 Al", "Al(CH3CH(CH2)CH3)*": "Al to 2 Al and 2 Rh", "Cl*": "Cl to 1 Al and 2 Rh"}, "along_the_path": {"before": {"eV_against_the_top_on_the_structures_mesh": -0.05, "parting_Al1–Cl15_Å": 2.35, "bonded": "Al to 2 Al and 2 Rh; Cl to 1 Al"}, "top": {"eV_against_the_top_on_the_structures_mesh": 0.0, "parting_Al1–Cl15_Å": 2.69, "bonded": "Al to 2 Al and 2 Rh; Cl to 1 Al"}, "after": {"eV_against_the_top_on_the_structures_mesh": -0.11, "parting_Al1–Cl15_Å": 3.45, "bonded": "Al to 2 Al and 2 Rh; Cl to 1 Al and 2 Rh"}}, "at_the_top": {"bonds_to_the_slab_Å": {"Al1–Rh(s)": [2.52, 2.52], "Al1–Al(s)": [2.78, 3.05], "Cl15–Al(s)": [2.37]}, "own_bonds_Å": {"Al1–C2": 1.98, "C2–C5": 1.54, "C5–C7": 1.53, "C5–C11": 1.53, "Al1–Cl15": 2.69}, "bader_charge_e": 0.36, "bader_charges_e": {"Al1": 1.83, "C2": -0.68, "C5": 0.09, "C7": 0.02, "C11": 0.02, "Cl15": -0.77}, "work_function_eV": {"clean": 5.05, "with_it": 4.76}, "d_band_centre_of_the_bonded_atoms_when_clean_eV": -1.61, "largest_move_of_a_slab_atom_Å": 0.07, "wavenumbers_cm-1": "61i 24 46 55 60 90 96 143 168 219 227 235 269 343 365 486 598 631 790 899 940 947 996 1006 1155 1163 1178 1290 1314 1350 1364 1384 1422 1434 1438 1451 2873 2902 2904 2911 2942 2969 2974 2998 2999", "structure_Å": "Al1 0.00 0.00 1.91; C2 0.25 -0.17 3.87; H3 0.30 0.87 4.25; H4 -0.70 -0.58 4.25; C5 1.43 -0.99 4.40; H6 1.39 -0.96 5.50; C7 1.34 -2.46 3.98; H8 1.44 -2.57 2.88; H9 2.14 -3.06 4.43; H10 0.37 -2.91 4.26; C11 2.78 -0.39 3.98; H12 3.62 -0.94 4.43; H13 2.91 -0.45 2.88; H14 2.86 0.67 4.26; Cl15 -2.19 1.54 2.19; Al(s) 1.91 -1.36 -0.04; Al(s) -1.59 1.12 -0.07; Rh(s) 1.01 1.08 -0.13; Rh(s) -0.69 -1.31 -0.12"}}, "run_times": ["a search for a fragment's poses with the learned potential PET-MAD (79 atoms): 493 s on 16 vCPUs (Intel Xeon).", "a search for a step's saddles with the learned potential PET-MAD (79 atoms): 854 s on 16 vCPUs (AMD EPYC).", "rev-vdW-DF2 search for a saddle and its ends in our DFT code, with the learned potential PET-MAD choosing the steps, 2 runs (79 atoms): 190 to 452 s each on 16 vCPUs (AMD EPYC).", "rev-vdW-DF2 relaxation of a slab in our DFT code (64 atoms): 21 s on 16 vCPUs (AMD EPYC).", "rev-vdW-DF2 single point on a slab in our DFT code, with a search for lower electronic states, 3 runs (64 to 79 atoms): 12 to 604 s each on 16 vCPUs (AMD EPYC, Intel Xeon).", "r²SCAN+rVV10 single point on a slab in our DFT code, with a search for lower electronic states, 2 runs (64 to 79 atoms): 72 to 199 s each on 16 vCPUs (AMD EPYC, Intel Xeon).", "optB88-vdW single point on a slab in our DFT code, with a search for lower electronic states, 2 runs (64 to 79 atoms): 21 to 32 s each on 16 vCPUs (AMD EPYC).", "RPBE single point on a slab in our DFT code, with a search for lower electronic states, 2 runs (64 to 79 atoms): 18 to 38 s each on 16 vCPUs (AMD EPYC, Intel Xeon).", "searches for saddles and their ends with a learned potential, and not DFT (79 atoms): 22 s on one shared H100.", "rev-vdW-DF2 force constants of an adsorbate by finite differences in our DFT code, 3 runs (79 atoms): 407 to 606 s each on 16 vCPUs (AMD EPYC, Intel Xeon)."]}